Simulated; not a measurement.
{"material": "amorphous Si₂₃Sb₂₁Ag₅Te₅₁", "nominal_atomic_percent": {"Ag": 5.0, "Sb": 21.0, "Si": 23.0, "Te": 51.0}, "how_its_cells_were_made": "The learned potential PET-MAD-S 1.6 cooled 6 melts of about 100 atoms (starting temperature 1400 to 1500 K) at 15 to 17 K/ps, under 1 GPa and with its pressure corrected to DFT's, to 45% of their starting temperature, and then to 300 K in a few ps. VASP, in r²SCAN+rVV10 without spin, then relaxed each glass's atoms and volume at 0 K. The melts were cooled under a load, which was chosen to bring six trial glasses near their measured densities. So fast a quench leaves more disorder than a real glass has, and the composition may really crystallise or unmix.", "cell": "Number 6 of 6. One cell's values scatter about the glass's.", "atoms_in_the_cell": {"Ag": 5, "Sb": 21, "Si": 23, "Te": 51}, "structure": {"method": "A learned potential's quench, last relaxed in r²SCAN+rVV10 by our DFT code.", "cubic_cell_side_angstrom": 14.937, "positions_angstrom": {"Ag": [[12.67, 10.43, 1.52], [12.21, 6.78, 5.18], [2.09, 7.71, 6.41], [3.05, 4.22, 8.76], [2.64, 0.14, 9.32]], "Sb": [[1.97, 10.97, 2.09], [7.36, 4.62, 13.84], [6.9, 12.16, 13.28], [2.43, 6.17, 14.12], [14.43, 8.55, 11.97], [7.76, 3.55, 9.38], [5.2, 1.13, 11.69], [13.32, 11.25, 5.09], [9.5, 4.83, 2.78], [14.61, 6.47, 6.45], [8.19, 7.05, 4.07], [7.25, 10.94, 8.16], [3.51, 11.22, 12.35], [10.02, 9.37, 10.88], [13.35, 6.75, 0.41], [6.79, 0.84, 4.8], [10.34, 1.65, 6.44], [11.75, 2.21, 1.39], [8.19, 14.67, 9.18], [14.47, 12.14, 12.92], [11.05, 0.27, 8.85]], "Si": [[6.52, 9.91, 2.08], [4.92, 12.81, 4.27], [14.38, 1.9, 0.99], [1.81, 4.27, 3.85], [5.6, 4.29, 3.89], [1.25, 8.87, 10.05], [12.61, 1.12, 12.39], [3.35, 7.74, 10.17], [12.36, 6.7, 9.09], [8.76, 10.01, 1.31], [0.25, 4.06, 5.56], [6.53, 6.94, 14.73], [9.41, 5.64, 0.3], [12.29, 3.3, 6.81], [4.68, 5.91, 2.48], [8.63, 12.23, 4.46], [0.3, 8.92, 7.88], [6.54, 11.13, 4.11], [12.9, 8.84, 8.28], [6.4, 7.5, 2.12], [0.78, 13.17, 1.11], [14.56, 2.48, 7.19], [9.66, 8.06, 0.28]], "Te": [[14.3, 0.12, 6.4], [0.95, 0.4, 2.42], [0.5, 4.16, 1.6], [1.06, 2.3, 9.24], [14.68, 5.72, 9.26], [10.78, 0.76, 14.15], [5.13, 9.44, 10.68], [6.83, 5.3, 5.81], [11.55, 9.3, 6.21], [2.49, 6.73, 3.57], [5.18, 14.79, 2.74], [10.25, 10.6, 3.31], [9.27, 12.01, 14.81], [3.67, 2.92, 4.82], [14.7, 2.15, 13.41], [6.34, 14.79, 14.08], [6.13, 9.46, 5.91], [11.85, 8.97, 14.23], [8.63, 8.49, 8.6], [4.07, 6.69, 8.0], [7.13, 2.96, 2.37], [12.97, 3.91, 4.4], [11.42, 7.19, 2.59], [3.4, 5.56, 11.49], [8.02, 1.54, 11.43], [1.3, 9.52, 13.95], [8.97, 14.49, 3.38], [13.27, 12.98, 0.57], [10.86, 5.3, 7.54], [1.79, 13.66, 13.75], [11.68, 4.56, 14.44], [14.66, 9.53, 3.27], [5.52, 13.76, 6.53], [11.93, 0.01, 4.79], [7.5, 5.7, 11.19], [0.23, 11.38, 7.22], [14.53, 5.81, 12.52], [9.41, 12.38, 6.88], [4.35, 8.17, 14.44], [12.25, 10.73, 9.81], [2.58, 12.02, 4.61], [4.62, 13.63, 10.44], [13.22, 14.01, 11.13], [1.56, 11.43, 10.34], [5.28, 2.45, 8.71], [8.78, 12.45, 10.82], [11.62, 2.56, 10.49], [5.1, 11.53, 0.77], [4.21, 4.32, 0.57], [7.89, 8.59, 13.37], [11.3, 6.85, 11.33]]}}, "density": {"method": "The volume that VASP's r²SCAN+rVV10 gave after the learned potential's quench.", "known_error": "It was about 4% under the measured density in 32 chalcogenide glasses and films.", "g_per_cm3": 5.11}, "thermal_conductivity": {"method": "Calculated by the harmonic theory of Allen and Feldman, in r²SCAN+rVV10 without spin, by our plane-wave PAW DFT code. That relaxed the cell's atoms again at its volume, to 0.003 eV/Å, and found its force constants by perturbation theory, at 420 eV and Γ. They were interpolated to 4×4×4 wavevectors, with the long-ranged forces of the Born charges. A mode's diffusivity sums its couplings to the others by the heat flux, and we gave that sum's delta function a Gaussian's standard deviation of 0.32 meV, which is four spacings of the lower half of the modes. The modes have Bose–Einstein statistics, and the structure is frozen at every temperature. Anharmonicity, the long free paths of sound waves, any electrons' heat and a film's interfaces are left out.", "known_error": "It usually reads low, and it failed its check on changes. For about 35 chalcogenide glasses and films at room temperature, it gave a median of about 0.75 of the measured value, and 0.6 to 1.15 for eight in ten. Most bulk selenides read about 0.7, as did Ge₂Sb₂Te₅, the best-measured film, while one laboratory's films and two Te-rich glasses mostly read high. It followed the changes among bulk Ge–Ga–Se glasses, but among like tellurides it did worse than assuming none. Other temperatures are unchecked, and many such glasses soften or crystallise below 600 K.", "at_300_k_w_per_m_k": 0.124, "along_x_y_and_z_at_300_k_w_per_m_k": [0.128, 0.122, 0.124], "by_temperature_w_per_m_k": {"100 K": 0.117, "150 K": 0.121, "200 K": 0.123, "250 K": 0.124, "300 K": 0.124, "400 K": 0.125, "500 K": 0.125, "600 K": 0.125}}, "dielectric_response": {"method": "Perturbation theory in r²SCAN+rVV10 by our DFT code, on one shifted k-point, with the ions' part from the harmonic modes at Γ. One soft mode can dominate that part in a cell.", "known_error": "These weren't checked against measurements, and defect levels in a quenched cell's gap can inflate them. In 99 chalcogenide cells the electronic constant was a median 6% above that of a method in VASP, and the static one 9%. In this cell, the program warned that the k-points may be too few for this response.", "electronic_dielectric_constant": 13.6, "static_dielectric_constant": 26.8, "mean_born_charges_e": {"Ag": 0.92, "Sb": 2.19, "Si": 1.35, "Te": -1.6}}, "run_times": ["r²SCAN+rVV10 relaxation, perturbation theory with a field and Allen–Feldman sums in our DFT code (100 atoms): 3,478 s on 16 vCPUs (AMD EPYC)."]}